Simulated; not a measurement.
{"formula": "CdFeF5", "space_group": "C2/c", "property": "magnetic ground state among collinear orders", "method": {"name": "r²SCAN+U (U = 2.5 eV on Fe)", "program": "dft", "known_error": "On oxides and halides with a U in our tests, it told rightly whether a magnet has a net moment or is an antiferromagnet in 158 of 184, missed measured ordered moments by 0.3 μB on average, and gave an order to 10 of 11 that really have none. Its competing phases and elements may have used any of our builds. Put on one zero, their energies agreed within 0.13 meV per atom in nine of ten, but about one magnetic run in fifty ended in another state."}, "notes": ["The moments are spins alone, and a site's is that within a sphere whose radius is about 0.4 of its atom's shortest bond.", "A label such as F2 counts that element's sites, in the structure's order.", "In our tests on five chlorides and bromides, the gap in r²SCAN with a U was up to 1.5 eV too narrow. We have tested no fluoride, whose gap may be several eV too narrow."], "caution": "Some of these results are doubtful; see the notes after them.", "values": {"magnetic_order": "antiferromagnetic", "kind_of_order_is_decided_in_this_method": true, "net_moment_μB_per_formula_unit": 0.0, "site_moments_μB": {"Fe": [4.05, -4.05], "F2": [0.08, -0.08], "F3": [0.1, -0.1]}, "list_of_orders": [{"order": "the ground state's order (spins opposed in all of the Fe–Fe pairs at 3.81 Å, half at 5.51 Å and all at 6.45 Å)", "energy_meV_per_magnetic_atom": -39}, {"order": "spins opposed in all of the Fe–Fe pairs at 3.81 Å, half at 5.51 Å and none at 6.45 Å", "energy_meV_per_magnetic_atom": -38}, {"order": "spins opposed in half of the Fe–Fe pairs at 3.81 Å, 3/4 at 5.51 Å and none at 6.45 Å", "energy_meV_per_magnetic_atom": -21}, {"order": "spins opposed in half of the Fe–Fe pairs at 3.81 Å, 1/4 at 5.51 Å and none at 6.45 Å", "energy_meV_per_magnetic_atom": -19.2}, {"order": "parallel spins", "energy_meV_per_magnetic_atom": 0}]}, "structure": {"cell": {"a": 8.922, "b": 6.45, "c": 7.613, "beta": 115.28}, "sites": [["Cd", "4e", 0, 0.4572, 0.25], ["Fe", "4a", 0, 0, 0], ["F", "4e", 0, 0.076, 0.25], ["F", "8f", 0.0195, 0.2971, 0.9745], ["F", "8f", 0.2333, 0.0318, 0.6226]], "relaxed_in": "r²SCAN+U (U = 2.5 eV on Fe)", "starting_structure": "a guess, made by putting other elements into another crystal's structure, and relaxing or resizing it with learned potentials"}, "ground_state": {"method": "r²SCAN+U", "program": "dft", "energy_above_hull_meV_per_atom": 33}, "notes_on_the_results": {"notes": ["By their coarse meshes of k-points, the list's energies can be several meV off.", "Spins are opposed in all of the Fe–Fe pairs at 3.81 Å and in half at 5.50 Å. The spins form alternating (1 1 −2) layers, 3.3 Å apart. The pairs that F bridges at over 140° are Fe–F–Fe at 3.81 Å (151°), all opposed.", "This is the lowest state found from nine collinear starts. The list's distances and energies, per Fe, are from rougher runs with fewer k-points, on the structure relaxed from parallel spins. With the two compared states relaxed and with the full k-points, this state lies 40 meV per Fe below parallel spins. The list leaves out further states, from −4.0 up."]}}